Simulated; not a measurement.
{"material": "Al0.75Sc0.25N with Mg on 4.17% of the cation sites and Zr on 4.17% of the cation sites, stress-free", "series": ["Wurtzites with 2 Mg on cation sites and 2 Zr on cation sites, in a cell of 48 formula units, stress-free: the host changes", "Al0.75Sc0.25N with 2 Mg on cation sites and 2 X on cation sites, in a cell of 48 formula units, stress-free: the element X changes", "Al0.75Sc0.25N with n Mg on cation sites and n Zr on cation sites, in a cell of 48 formula units, stress-free: the number n changes", "Al0.75Sc0.25N with 2 X on cation sites and 2 Zr on cation sites, in a cell of 48 formula units, stress-free: the element X changes"], "method": "Plane-wave PAW DFT in our DFT code, with static nuclei, in a neutral periodic cell of 48 formula units, Al32Sc12Zr2Mg2N48. Structures were searched with the learned potential PET-MAD, which also proposed the steps, and relaxed on r²SCAN+rVV10's forces at the k-point (¼, ¼, ¼). Values in r²SCAN, PBEsol and LDA are each relaxed again in that functional, on its own lattice, and HSE06's are single points on the r²SCAN+rVV10 structures. Energies, gaps and charges are taken on four k-points that include Γ, after a search for lower electronic states, which also tries spin in the main method, and in the others if the gap is narrow. A gap is between the last filled and the first empty level there, a defect's included. The smooth cutoff is centred at 570 eV, or 510 eV in HSE06. The cell's size and c/a are free, and it keeps its hexagonal or cubic shape. The cations are in one fixed quasi-random arrangement. Coordinations are Hoppe's effective ones, with their weighted bond lengths. The layered structure is the wurtzite's own cell, relaxed with each column's mean buckling held at zero, so it needn't be a minimum. Rock salt and zinc blende have a quasi-random arrangement of their own. Two cells' levels are lined up by the mean electrostatic potential at their N atoms. There is no vibrational, surface or interface energy.", "known_errors": ["The checks against measurements give mean differences, for r²SCAN+rVV10 unless another method is named. Our marks were set beforehand. A value's is in brackets, and changes between compositions or stresses have to be within 50% of their size, with 80% going the right way.", "The lattice constant a, against AlScN and GaScN films: 0.8% off on 13 values (mark 1%); the changes are 31% off; 9 of 9 go the right way. This met our marks.", "The ratio c/a, against AlScN, AlBN, GaScN and ZnMgO films: 0.9% off on 20 values (mark 1.5%); the changes are 33% off; 12 of 12 go the right way. This met our marks.", "The HSE06 gap, against AlScN, AlBN, AlYN and ZnMgO films: 12% off on 13 values (mark 10%); the changes are 39% off; 7 of 8 go the right way. This missed our marks.", "The dopant's share past which rock salt is lower than wurtzite, against where it first appears in films: 33% off on 4 values (mark 25%). This missed our marks. It's 49% against 35 to 40% in AlScN, 37% against 58% in ZnMgO, and 19% against 30% in AlCrN.", "Other dopants weren't checked, nor the effects of vacancies or strain.", "VASP's r²SCAN+rVV10 differs by 1% on 7 energies (of 339 meV per formula unit on average).", "In undoped crystals, on 33 energies (of 350 meV per formula unit on average), the differences from the RPA are 3% for r²SCAN+rVV10, 5% for r²SCAN, 9% for PBEsol, 6% for LDA and 4% for HSE06.", "A doped cell's stress-free phases are searched twice, the second time harder. So a lower form may remain.", "Another quasi-random arrangement of the dopants changed 36 energies between phases by 5% on average, and 27 meV per formula unit at most."], "energy_over_the_wurtzite_phase_meV_per_formula_unit": {"layered hexagonal (held flat)": {"r²SCAN+rVV10": 83.1, "r²SCAN": 93.3, "PBEsol": 48.5, "LDA": 40.1, "HSE06": 80.0, "methods_agree_on_the_sign": "yes"}, "rock salt": {"r²SCAN+rVV10": 125.4, "r²SCAN": 170.3, "PBEsol": 47.8, "LDA": 26.5, "HSE06": 129.5, "methods_agree_on_the_sign": "yes"}, "zinc blende": {"r²SCAN+rVV10": 116.3, "r²SCAN": 115.0, "PBEsol": 109.5, "LDA": 113.6, "HSE06": 120.3, "methods_agree_on_the_sign": "yes"}}, "lowest_of_these": {"r²SCAN+rVV10": "wurtzite", "r²SCAN": "wurtzite", "PBEsol": "wurtzite", "LDA": "wurtzite", "HSE06": "wurtzite"}, "changes": {"from": "AlN with Sc on 25% of the cation sites, stress-free", "the layered hexagonal (held flat) phase's energy over the wurtzite phase's, in meV per formula unit": {"r²SCAN+rVV10": -28.5, "r²SCAN": -29.0, "PBEsol": -26.3, "LDA": -26.3, "HSE06": -29.7, "methods_agree_on_the_sign": "yes"}, "the rock salt phase's energy over the wurtzite phase's, in meV per formula unit": {"r²SCAN+rVV10": -32.3, "r²SCAN": -32.1, "PBEsol": -26.7, "LDA": -26.9, "HSE06": -30.8, "methods_agree_on_the_sign": "yes"}, "the zinc blende phase's energy over the wurtzite phase's, in meV per formula unit": {"r²SCAN+rVV10": 16.5, "r²SCAN": 16.1, "PBEsol": 16.1, "LDA": 17.1, "HSE06": 16.6, "methods_agree_on_the_sign": "yes"}, "the wurtzite phase's gap, in eV": {"r²SCAN+rVV10": -0.58, "r²SCAN": -0.6, "PBEsol": -0.49, "LDA": -0.48, "HSE06": -0.64, "methods_agree_on_the_sign": "yes"}, "the wurtzite phase's last filled and first empty levels, in eV": {"HSE06": [0.23, -0.42]}}, "phases": {"wurtzite": {"search": "PET-MAD relaxed 51 starts, of which 51 kept this phase, and r²SCAN+rVV10 refined 2.", "r²SCAN+rVV10": {"a_A": 3.256, "c_A": 5.006, "c_over_a": 1.537, "mean_u": 0.3937, "least_and_most_buckling_of_a_column_A": [0.32, 0.63], "volume_per_cation_site_A3": 22.98, "by_element": {"Al": {"coordination": 4.0, "bond_A": 1.904, "bader_charge_e": 2.49}, "Zr": {"coordination": 4.0, "bond_A": 2.057, "bader_charge_e": 2.28}, "Sc": {"coordination": 4.0, "bond_A": 2.079, "bader_charge_e": 1.89}, "Mg": {"coordination": 4.0, "bond_A": 2.065, "bader_charge_e": 1.69}, "N": {"coordination": 3.8, "bond_A": 1.944, "bader_charge_e": -2.3}}}, "r²SCAN": {"a_A": 3.259, "c_A": 5.022}, "PBEsol": {"a_A": 3.263, "c_A": 4.99}, "LDA": {"a_A": 3.24, "c_A": 4.938}, "gap_eV": {"r²SCAN+rVV10": 3.35, "r²SCAN": 3.37, "PBEsol": 2.94, "LDA": 2.92, "HSE06": 4.17}}, "layered hexagonal (held flat)": {"r²SCAN+rVV10": {"a_A": 3.426, "c_A": 4.29, "c_over_a": 1.252, "mean_u": 0.5, "least_and_most_buckling_of_a_column_A": [0.0, 0.0], "volume_per_cation_site_A3": 21.8, "by_element": {"Al": {"coordination": 4.5, "bond_A": 1.971, "bader_charge_e": 2.51}, "Zr": {"coordination": 4.8, "bond_A": 2.091, "bader_charge_e": 2.32}, "Sc": {"coordination": 4.9, "bond_A": 2.11, "bader_charge_e": 1.88}, "Mg": {"coordination": 4.7, "bond_A": 2.112, "bader_charge_e": 1.7}, "N": {"coordination": 4.5, "bond_A": 2.01, "bader_charge_e": -2.31}}}, "r²SCAN": {"a_A": 3.43, "c_A": 4.297}, "PBEsol": {"a_A": 3.432, "c_A": 4.279}, "LDA": {"a_A": 3.406, "c_A": 4.239}, "gap_eV": {"r²SCAN+rVV10": 2.06, "r²SCAN": 2.08, "PBEsol": 1.66, "LDA": 1.62, "HSE06": 2.87}, "last_filled_and_first_empty_levels'_shifts_from_the_wurtzite_phase_eV": {"HSE06": [1.11, -0.19]}}, "rock salt": {"search": "PET-MAD relaxed 51 starts, of which 51 kept this phase, and r²SCAN+rVV10 refined 2.", "r²SCAN+rVV10": {"a_A": 4.211, "volume_per_cation_site_A3": 18.67, "by_element": {"Al": {"coordination": 5.9, "bond_A": 2.068, "bader_charge_e": 2.52}, "Sc": {"coordination": 5.9, "bond_A": 2.162, "bader_charge_e": 1.89}, "Mg": {"coordination": 5.9, "bond_A": 2.176, "bader_charge_e": 1.71}, "Zr": {"coordination": 5.9, "bond_A": 2.152, "bader_charge_e": 2.39}, "N": {"coordination": 5.8, "bond_A": 2.094, "bader_charge_e": -2.33}}}, "r²SCAN": {"a_A": 4.217}, "PBEsol": {"a_A": 4.211}, "LDA": {"a_A": 4.176}, "gap_eV": {"r²SCAN+rVV10": 1.91, "r²SCAN": 1.93, "PBEsol": 1.43, "LDA": 1.38, "HSE06": 2.69}, "last_filled_and_first_empty_levels'_shifts_from_the_wurtzite_phase_eV": {"HSE06": [0.93, -0.55]}}, "zinc blende": {"search": "PET-MAD relaxed 51 starts, of which 51 kept this phase, and r²SCAN+rVV10 refined 2.", "r²SCAN+rVV10": {"a_A": 4.529, "volume_per_cation_site_A3": 23.22, "by_element": {"Al": {"coordination": 4.0, "bond_A": 1.911, "bader_charge_e": 2.48}, "Sc": {"coordination": 4.0, "bond_A": 2.067, "bader_charge_e": 1.86}, "Mg": {"coordination": 4.0, "bond_A": 2.054, "bader_charge_e": 1.69}, "Zr": {"coordination": 4.0, "bond_A": 2.064, "bader_charge_e": 2.27}, "N": {"coordination": 3.8, "bond_A": 1.947, "bader_charge_e": -2.29}}}, "r²SCAN": {"a_A": 4.535}, "PBEsol": {"a_A": 4.532}, "LDA": {"a_A": 4.495}, "gap_eV": {"r²SCAN+rVV10": 2.96, "r²SCAN": 3.0, "PBEsol": 2.52, "LDA": 2.53, "HSE06": 3.67}, "last_filled_and_first_empty_levels'_shifts_from_the_wurtzite_phase_eV": {"HSE06": [0.09, -0.41]}}}, "r²SCAN+rVV10_structure_of_the_wurtzite_phase": {"cell_A": [[9.768, 0.0, 0.0], [0.0, 11.28, 0.0], [0.0, 0.0, 10.013]], "fractional_positions": {"Al": "0.9997 0.0018 0.0022; 0.1622 0.2473 0.0092; 0.9988 0.1611 0.2516; 0.1606 0.4096 0.2515; 0.9934 0.9989 0.5015; 0.1545 0.2486 0.4965; 0.9954 0.1568 0.7545; 0.9981 0.4990 0.0093; 0.1569 0.9200 0.2570; 0.9958 0.5045 0.4961; 0.1553 0.7535 0.5073; 0.9897 0.6741 0.7499; 0.1598 0.9196 0.7480; 0.3323 0.1726 0.2638; 0.5051 0.4087 0.2593; 0.5102 0.2477 0.5004; 0.3355 0.4970 0.0167; 0.5030 0.7526 0.9985; 0.5082 0.9224 0.2573; 0.5108 0.7540 0.5038; 0.5036 0.9151 0.7465; 0.8393 0.2435 0.0040; 0.6685 0.1610 0.2569; 0.6742 0.9970 0.5037; 0.8345 0.2416 0.5002; 0.6738 0.1577 0.7487; 0.8350 0.7527 0.0004; 0.8357 0.9200 0.2529; 0.6709 0.5057 0.4999; 0.8348 0.7516 0.5028; 0.6730 0.6801 0.7566; 0.8390 0.9156 0.7492", "Zr": "0.1638 0.4157 0.7529; 0.8326 0.4125 0.7425", "Sc": "0.1570 0.7516 0.9893; 0.3285 0.9993 0.0090; 0.5021 0.2513 0.0006; 0.3325 0.9936 0.4806; 0.3318 0.1596 0.7348; 0.5022 0.4179 0.7416; 0.3320 0.6776 0.2420; 0.3308 0.5003 0.4747; 0.3376 0.6746 0.7419; 0.6731 0.9939 0.9933; 0.8332 0.4107 0.2504; 0.6692 0.6725 0.2410", "Mg": "0.0006 0.6725 0.2514; 0.6650 0.5050 0.9978", "N": "0.9996 0.0026 0.1933; 0.1643 0.2449 0.2002; 0.9967 0.1617 0.4414; 0.1459 0.4094 0.4440; 0.9980 0.0002 0.6909; 0.1454 0.2441 0.6865; 0.0016 0.1658 0.9454; 0.1671 0.4164 0.9610; 0.0096 0.4961 0.1940; 0.1657 0.7686 0.1902; 0.9974 0.6666 0.4579; 0.1453 0.9116 0.4451; 0.9995 0.5136 0.6890; 0.1502 0.7573 0.7030; 0.9815 0.6540 0.9385; 0.1551 0.9277 0.9350; 0.3324 0.0052 0.2293; 0.5016 0.2446 0.2126; 0.3313 0.1830 0.4571; 0.5175 0.4110 0.4533; 0.3326 0.9819 0.6922; 0.5181 0.2400 0.6909; 0.3201 0.1726 0.9437; 0.4862 0.4217 0.9441; 0.3335 0.4846 0.2151; 0.5002 0.7708 0.1858; 0.3329 0.6871 0.4600; 0.5206 0.9122 0.4448; 0.3278 0.5001 0.6821; 0.5175 0.7575 0.6914; 0.3425 0.6584 0.9594; 0.4948 0.9095 0.9340; 0.6687 0.0023 0.2021; 0.8332 0.2328 0.1936; 0.6710 0.1615 0.4473; 0.8329 0.4126 0.4685; 0.6712 0.9961 0.6980; 0.8358 0.2323 0.6891; 0.6821 0.1700 0.9357; 0.8472 0.4057 0.9493; 0.6561 0.4930 0.2022; 0.8366 0.7668 0.1862; 0.6707 0.6678 0.4512; 0.8343 0.9163 0.4455; 0.6714 0.5193 0.6942; 0.8332 0.7560 0.6932; 0.6688 0.6826 0.9457; 0.8521 0.9116 0.9368"}}, "run_times": ["one phase's search with PET-MAD, and its r²SCAN+rVV10 relaxations in our DFT code, 6 runs (96 atoms): 119 to 267 s each on 8 vCPUs (AMD EPYC 9755, Intel Xeon).", "one route's r²SCAN+rVV10 relaxations and elastic bands in our DFT code, with starts and steps from PET-MAD (96 atoms): 648 s on 8 vCPUs (AMD EPYC 9755).", "r²SCAN+rVV10 single points in our DFT code, with a search for lower electronic states and Bader charges (96 atoms): 680 s on 8 vCPUs (AMD EPYC 9755).", "the phases, bands and saddle relaxed again in r²SCAN, in our DFT code, with steps from PET-MAD (96 atoms): 573 s on 8 vCPUs (AMD EPYC 9755).", "r²SCAN single points in our DFT code, with a search for lower electronic states (96 atoms): 326 s on 8 vCPUs (AMD EPYC 9755).", "the phases, bands and saddle relaxed again in PBEsol, in our DFT code, with steps from PET-MAD (96 atoms): 464 s on 8 vCPUs (AMD EPYC 9755).", "PBEsol single points in our DFT code, with a search for lower electronic states (96 atoms): 101 s on 8 vCPUs (AMD EPYC 9755).", "the phases, bands and saddle relaxed again in LDA, in our DFT code, with steps from PET-MAD (96 atoms): 469 s on 8 vCPUs (AMD EPYC 9755).", "LDA single points in our DFT code, with a search for lower electronic states (96 atoms): 67 s on 8 vCPUs (AMD EPYC 9755).", "HSE06 single points in our DFT code, with a search for lower electronic states (96 atoms): 39 s on one H100."]}